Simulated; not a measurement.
{"subject": "Segregation of Cu in place of Al to the coincidence interface of NiAl(110) with bcc Ta(110)", "series": ["Guests in place of Al at the coincidence interface of NiAl(110) with bcc Ta(110), in which the guest changes", "Cu in place of Al at the interfaces of NiAl (CsCl type), in which the other material or the faces that meet changes"], "method": "Plane-wave PAW r²SCAN, at a cutoff of 480 eV, with no spin–orbit coupling, zero-point energy or entropy. The periodic cell has 132 sites and one guest for every 0.70 nm² of the interface, 8.6 Å from its images. Its size is fixed, and its second interface, whose atoms are held, is 16.5 Å away across the NiAl. The learned potential PET-MAD proposed forms at the interface from 29 starts. r²SCAN relaxed 4 of those forms, mostly the likeliest to be lowest. The perfect crystal, in a cell of 128 sites, was searched likewise. Throughout, the perfect crystal included, the guest replaces one Al atom. It may prefer another sort of site, which isn't compared here. The interface has more symmetry than the whole cell, so some of the forms that were relaxed may be near copies. Only the lowest of any that match is listed. A guest beside a vacancy wasn't tried, and a large one may lie lower there. Nor was it tried on the sites of the Ta or inside that, where it may lie lower. Relaxations ran to 0.015 eV/Å, looser than the program's default, on 6 k-points with a Gaussian smearing of 0.25 eV. Each energy is a single point on 34 k-points, at a smearing of 0.15 eV, with a search for lower electronic states, extrapolated to no smearing. In those the program solves a few k-points and interpolates to the rest, which isn't its default, and the search's trials take a coarser mesh. The other cells' meshes are about as dense. The other methods are such single points on r²SCAN's lowest structures, scaled to their own volume of NiAl: PBEsol (360 eV, lengths × 0.9993) and RPBE (360 eV, lengths × 1.0186). Neighbours are an element's atoms up to 1.25 times as far as its nearest. A segregation energy is a form's energy less that of the guest's lowest form in the perfect crystal, so a negative one means that the interface binds it. Whether the guest would dissolve or precipitate isn't tested.", "known_errors": "In our tests on 6 cases at interfaces, twice the area moved the lowest segregation energy by 0.04 eV on average (8% of the mean size, and at most 0.11 eV), and the change in the work of separation by 0.07 eV on average (8% of the mean size, and at most 0.18 eV). Harder searches on other potentials found a form over 0.05 eV lower, in the bulk or at the interface, in none of 20 random cases, and on the faces in 4 of 20. None of those tests had a compound wire or SiO2. ", "lab_check": "Too few measurements could be compared to pass or fail our segregation energies at interfaces. Against the only one, a loosely measured enthalpy at Al's interface with Al₂O₃, r²SCAN bound the guest too weakly, by 57% of the measured size.", "clean_interface": {"method": "r²SCAN", "surface_cells_of_wire_and_partner": [2, 3], "angle_between_their_shortest_lattice_vectors_deg": 0.0, "wire_strain_percent": 0, "partner_principal_strains_percent": [0.1, 0.1], "wire_thickness_A": 16.5, "partner_thickness_A": 9.3, "wire_atoms_in_a_full_layer": 12, "wire_atoms_added_at_the_interface": 12, "wires_outer_layers": [{"atoms": 12, "spacing_from_the_partners_first_layer_A": 2.31}], "pairs_across_the_interface": {"Al-Ta": {"shortest_A": 2.77, "within_3.49_A": {"pairs_per_nm2": 25.9, "mean_A": 2.9}}, "Ni-Ta": {"shortest_A": 2.67, "within_3.53_A": {"pairs_per_nm2": 25.9, "mean_A": 2.96}}}, "work_of_separation_J_m2": 3.84, "parted_face": "The faces keep the interface's own arrangement or number of atoms, so they aren't both perfect.", "work_of_adhesion_against_a_perfect_face_J_m2": 3.85, "work_of_parting_one_layer_within_the_wire_J_m2": 3.53, "found_by": "learned potentials' searches over translations and the number of the wire's formula units, with the lowest forms relaxed in r²SCAN. The orientation and termination were chosen, and the interface was kept sharp."}, "in_the_perfect_crystal": [{"form": "in place of Al", "r²SCAN": {"site_without_the_guest": {"neighbours": "8 Ni at a mean 2.48 Å and 6 Al at a mean 2.86 Å", "Voronoi_volume_A3": 11.7}, "guest_to_neighbours_A": {"Ni": [2.5, 2.5, 2.51, 2.51, 2.51, 2.51, 2.51, 2.51], "Al": [2.82, 2.82, 2.82, 2.82, 2.82, 2.82]}, "guest_Voronoi_volume_A3": 11.9, "largest_move_of_the_host_A": 0.04, "guest_Bader_charge_e": -0.11}}], "at_the_interface": [{"form": "in place of Al, 1.2 Å from the plane (the roomiest site)", "r²SCAN": {"site_without_the_guest": {"neighbours": "6 Ni at a mean 2.48 Å, 3 Ta at a mean 2.90 Å and 4 Al at a mean 2.85 Å", "Voronoi_volume_A3": 13.0}, "guest_to_neighbours_A": {"Ni": [2.46, 2.5, 2.52, 2.53, 2.55, 2.55], "Ta": [2.68, 2.85, 2.98], "Al": [2.81, 2.83, 2.83, 2.84]}, "guest_Voronoi_volume_A3": 13.0, "largest_move_of_the_host_A": 0.07, "guest_Bader_charge_e": -0.3, "segregation_energy_eV": -0.1}}, {"form": "in place of Al, 3.2 Å from the plane", "r²SCAN": {"site_without_the_guest": {"neighbours": "8 Ni at a mean 2.49 Å and 6 Al at a mean 2.85 Å", "Voronoi_volume_A3": 11.9}, "guest_to_neighbours_A": {"Ni": [2.51, 2.51, 2.52, 2.52, 2.53, 2.53, 2.53, 2.53], "Al": [2.77, 2.78, 2.82, 2.82, 2.83, 2.84]}, "guest_Voronoi_volume_A3": 12.0, "largest_move_of_the_host_A": 0.05, "guest_Bader_charge_e": -0.13, "segregation_energy_eV": -0.04}}, {"form": "in place of Al, 3.2 Å from the plane (the tightest site)", "r²SCAN": {"site_without_the_guest": {"neighbours": "8 Ni at a mean 2.48 Å and 6 Al at a mean 2.87 Å", "Voronoi_volume_A3": 11.7}, "guest_to_neighbours_A": {"Ni": [2.49, 2.49, 2.5, 2.5, 2.51, 2.51, 2.53, 2.53], "Al": [2.82, 2.82, 2.82, 2.83, 2.83, 2.84]}, "guest_Voronoi_volume_A3": 11.9, "largest_move_of_the_host_A": 0.05, "guest_Bader_charge_e": -0.12, "segregation_energy_eV": 0.05}}], "lowest_form": {"segregation_energy_eV": {"r²SCAN": -0.1, "PBEsol": -0.11, "RPBE": -0.07}, "agreement": "The methods agree on the sign. In r²SCAN, PBEsol and RPBE the interface binds the guest. They span 0.04 eV, or 36% of the largest."}, "cohesion": {"method": "The cell is parted between its two materials by 13 Å of vacuum, with a dipole correction, and relaxed. The change in the work of separation is the guest's energy on the faces less that in its lowest form at the interface (Rice and Wang's measure), so a positive one strengthens it and a negative one embrittles it. This is ideal brittle parting, with no plasticity, and it matters only as far as the guest gathers there. r²SCAN relaxed 3 of the potential's forms on the faces. The two materials stay joined at the cell's second interface.", "lab_check": "This sort missed its lab check, of the sign of a guest's effect on adhesion. With the guest in the lowest form that counted on either face, r²SCAN (in some cases r²SCAN+rVV10) had the right sign in 12 of 13 cases where it lowers a measured adhesion, and in 6 of 11 where it raises one (3 of 11 before we found values on oxides' faces unsound, and stopped counting them). With the guest kept on the wire's face those were 9 of 13 and 9 of 11. Most of the measurements are loose, and a bare face can be far more reactive than a real one.", "doubts": ["Some of these results are doubtful; see the notes after them."], "with_the_guest_on_the_face_of_the_wire": {"form": "in place of Al, 2.2 Å beneath the outermost plane of the face of NiAl", "r²SCAN": {"site_without_the_guest": {"neighbours": "8 Ni at a mean 2.46 Å and 6 Al at a mean 2.88 Å", "Voronoi_volume_A3": 11.5}, "guest_to_neighbours_A": {"Ni": [2.42, 2.42, 2.47, 2.47, 2.5, 2.5, 2.5, 2.5], "Al": [2.79, 2.79, 2.84, 2.84, 2.91, 2.91]}, "guest_Voronoi_volume_A3": 11.6, "largest_move_of_the_host_A": 0.06, "guest_Bader_charge_e": -0.09, "change_in_work_function_eV": -0.01, "segregation_energy_eV": 0.11}, "change_in_work_of_separation_eV_per_guest": {"r²SCAN": 0.22, "PBEsol": 0.22, "RPBE": 0.19}, "at_this_coverage": {"r²SCAN": {"J_m2": 0.05, "percent_of_the_clean_work": 1.3}}, "agreement": "The methods agree on the sign. In r²SCAN, PBEsol and RPBE it raises the work of separation of the interface. They span 0.03 eV, or 14% of the largest."}, "with_the_guest_on_the_face_of_the_other_material": {"form": "1.9 Å beyond the outermost plane of the face of Ta, with one Al site left empty on the other face", "r²SCAN": {"site_without_the_guest": {"neighbours": "6 Ni at a mean 2.51 Å and 4 Al at a mean 2.88 Å"}, "guest_to_neighbours_A": {"Ta": [2.56, 2.56, 2.93, 2.93]}, "largest_move_of_the_host_A": 0.11, "guest_Bader_charge_e": -0.46, "change_in_work_function_eV": -0.31, "segregation_energy_eV": 1.43}, "change_in_work_of_separation_eV_per_guest": {"r²SCAN": 1.53, "PBEsol": 1.66, "RPBE": 1.0}, "at_this_coverage": {"r²SCAN": {"J_m2": 0.35, "percent_of_the_clean_work": 9.2}}, "agreement": "The methods agree on the sign. In r²SCAN, PBEsol and RPBE it raises the work of this parting, which isn't the easiest. They span 0.66 eV, or 40% of the largest."}, "notes_on_the_results": {"doubts": ["The clean NiAl parts more easily within itself, so this isn't where the joint would break, and its own atoms may also gain by staying on the other face."]}}, "structure": {"about": "The lowest form at the interface, relaxed in r²SCAN, in Å, from the guest outwards. The interface is normal to z.", "cell": [[8.591, 0.0, 0.0], [2.864, 8.099, 0.0], [1.908, 0.719, 25.813]], "atoms": "Cu 0.00 0.00 0.00; Ni 1.41 -2.02 -0.01; Ni 1.41 2.06 0.02; Ni -1.48 -2.04 -0.01; Ni 1.42 0.02 -2.09; Ni -1.46 0.03 -2.09; Ni -1.49 2.07 0.02; Ta -1.26 0.63 2.27; Al -2.81 -0.02 -0.06; Al -0.03 2.00 -2.00; Al -0.03 -1.98 -2.02; Al 2.84 -0.02 -0.06; Ta 1.57 0.65 2.29; Ta -0.03 -1.99 2.22; Al -0.07 -4.01 -0.06; Al 2.83 2.04 -2.04; Al 2.84 -2.02 -2.06; Al -2.90 -2.02 -2.06; Al -2.90 2.04 -2.04; Al -0.03 0.01 -4.09; Ta 2.84 -1.99 2.23; Ta -2.89 -1.99 2.23; Ta 1.26 3.48 2.29; Ta -1.61 3.47 2.30; Ni 4.26 2.04 0.00; Ni 1.40 -2.01 -4.07; Ta 0.88 -0.65 4.63; Ni 1.39 -4.05 -2.07; Ni 1.40 2.03 -4.07; Ni -4.32 -2.00 -0.02; Ni -1.46 -2.01 -4.07; Ni -1.45 2.03 -4.07; Ni -4.31 0.03 -2.06; Ni -1.48 -4.06 -2.06; Al 2.79 -3.99 -0.05; Al -2.94 -4.00 -0.05; Al 2.84 0.01 -4.09; Al -2.89 0.01 -4.09; Ta 0.00 2.05 4.58; Ta 4.45 0.65 2.29; Ta -1.98 -0.65 4.63; Al -0.03 -4.04 -4.08; Ta -0.95 -3.32 4.63; Ta 2.86 2.05 4.58; Ta -2.87 2.05 4.58; Ta 4.12 3.48 2.29; Ta 3.75 -0.65 4.63; Ta 1.92 -3.32 4.63; Ni 4.26 2.03 -4.08; Ni -4.32 -2.02 -4.09; Ni 1.40 0.01 -6.12; Ni -4.33 -4.07 -2.07; Ni -1.46 0.01 -6.12; Al -0.03 -2.02 -6.11; Al -2.89 -4.04 -4.09; Al -0.03 2.03 -6.11; Ta -3.81 -3.33 4.63; Al 2.83 -2.02 -6.11; Al 2.83 2.03 -6.11; Al -2.89 -2.02 -6.11; Al -2.89 2.03 -6.11; Ta -1.00 0.71 6.95; Ta -0.06 -2.01 6.91; Ta 1.87 0.71 6.95; Ni 1.40 -4.05 -6.11; Ni -1.46 -4.05 -6.11; Ni -4.32 0.01 -6.12; Ta 2.81 -2.01 6.91; Ta 0.98 3.42 6.91; Ta -2.92 -2.01 6.91; Ta -1.89 3.42 6.91; Al -5.76 -4.04 -4.09; Al -0.03 0.00 -8.15; Ta 4.73 0.71 6.95; Ni 1.40 2.02 -8.14; Ni 1.40 -2.02 -8.14; Ni -1.46 2.02 -8.13; Ni -4.32 -4.05 -6.11; Ni -1.46 -2.02 -8.14; Ta 3.84 3.42 6.91; Al 2.84 0.00 -8.15; Al -2.89 0.00 -8.15; Al -0.03 -4.05 -8.14; Ta 0.60 -0.71 9.25; Ni 4.27 2.02 -8.13; Ni -4.32 -2.02 -8.14; Ta 0.29 2.12 9.25; Al -2.89 -4.05 -8.14; Ta -2.27 -0.71 9.25; Ta -2.57 2.12 9.25; Ta 3.46 -0.71 9.25; Ta -0.98 -3.35 9.32; Ta 3.16 2.12 9.25; Ta 1.88 -3.35 9.32; Ni 1.40 0.00 -10.17; Ni -1.46 0.00 -10.18; Al -0.03 2.02 -10.17; Al -0.02 -2.03 -10.17; Ta -3.84 -3.35 9.32; Al 2.83 2.02 -10.17; Al 2.84 -2.03 -10.17; Al -5.76 -4.05 -8.14; Al -2.89 2.02 -10.17; Al -2.89 -2.03 -10.17; Ni 1.40 -4.05 -10.17; Ni -1.46 -4.05 -10.17; Ni -4.32 0.00 -10.18; Ni 0.45 0.71 11.55; Al -0.94 -1.35 11.60; Ni -4.32 -4.05 -10.17; Ni -2.41 0.71 11.55; Al 1.92 -1.35 11.60; Al -1.02 2.77 11.60; Ni 3.32 0.71 11.55; Ni 0.45 -3.34 11.57; Al 1.84 2.77 11.60; Al -0.03 0.00 -12.21; Ni -2.41 -3.34 11.57; Al -3.81 -1.35 11.60; Ni 1.40 2.00 -12.19; Ni 1.42 -2.01 -12.19; Ni -1.47 2.00 -12.19; Ni -1.45 -2.01 -12.20; Ni 3.31 -3.34 11.57; Al 2.84 0.00 -12.21; Al -2.89 0.00 -12.21; Al 4.71 2.77 11.60; Al -0.03 -4.05 -12.19; Ni -4.31 -2.01 -12.19; Ni -4.33 2.00 -12.19; Al -2.89 -4.05 -12.19; Al -5.75 -4.05 -12.19"}, "run_times": ["relaxations with the learned potential PET-MAD, which propose the guest's sites, 3 runs (128 to 132 atoms): 65 to 100 s each on 16 vCPUs (AMD EPYC, Intel Xeon).", "r²SCAN relaxation, 13 runs (128 to 132 atoms): 86 to 1,450 s each on 8 vCPUs (AMD EPYC, AMD EPYC 9755, Intel Xeon).", "r²SCAN single point, with a search for lower electronic states, in the DFT code, 3 runs (128 to 132 atoms): 30 to 75 s each on one H200.", "PBEsol stresses of the perfect crystal, for its lattice, in the DFT code (2 atoms): 5 s on 16 vCPUs (AMD EPYC).", "PBEsol single point, with a search for lower electronic states, in the DFT code, 3 runs (128 to 132 atoms): 21 to 26 s each on one H200.", "PBEsol single point, with a search for lower electronic states, in the DFT code (128 atoms): 56 s on 16 vCPUs (AMD EPYC).", "RPBE stresses of the perfect crystal, for its lattice, in the DFT code (2 atoms): 7 s on 16 vCPUs (AMD EPYC).", "RPBE single point, with a search for lower electronic states, in the DFT code, 3 runs (128 to 132 atoms): 21 to 28 s each on one H200.", "RPBE single point, with a search for lower electronic states, in the DFT code (128 atoms): 88 s on 16 vCPUs (AMD EPYC).", "r²SCAN single point, with a search for lower electronic states, in the DFT code, 5 runs (132 atoms): 800 to 2,038 s each on 16 vCPUs (Intel Xeon).", "PBEsol single point, with a search for lower electronic states, in the DFT code, 4 runs (132 atoms): 23 to 37 s each on one H100.", "RPBE single point, with a search for lower electronic states, in the DFT code, 4 runs (132 atoms): 27 to 39 s each on one H100.", "r²SCAN single point, with a search for lower electronic states, in the DFT code, 3 runs (132 atoms): 84 to 86 s each on one H100."]}